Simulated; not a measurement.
{"formula": "NaPbCu2Cl6", "space_group": "P1", "property": "magnetic ground state among collinear orders", "method": {"name": "r²SCAN+U+rVV10 (U = 3 eV on Cu)", "program": "dft", "known_error": "It can choose the wrong order, or give one to a crystal that really has none, and on three antiferromagnets of divalent Cu in our tests, r²SCAN with a U made the strongest coupling 1.3 to 1.9 times the measured one. Its competing phases and elements may have used any of our builds. Put on one zero, their energies agreed within 0.13 meV per atom in nine of ten, but about one magnetic run in fifty ended in another state."}, "notes": ["The moments are spins alone, and a site's is that within a sphere whose radius is about 0.4 of its atom's shortest bond.", "A label such as Cu2 counts that element's sites, in the structure's order.", "The values with spin–orbit coupling rest on a further run, with no atom moved and the spins started along c. All the others leave it out."], "caution": "Some of these results are doubtful; see the notes after them.", "values": {"magnetic_order": "ferromagnetic", "kind_of_order_is_decided_in_this_method": false, "net_moment_μB_per_formula_unit": 1.0, "magnetisation_T": 0.052, "site_moments_μB": {"Cu2": 0.34, "Cu1": 0.31, "Cl1": 0.05, "Cl4": 0.05, "Cl2": 0.04, "Cl5": 0.05, "Cl6": 0.07, "Cl3": 0.07}, "spin_polarisation_at_fermi_level_percent": -100, "whole_band_gap_of_the_insulating_spin_eV": 3.28, "with_spin_orbit": {"sizes_of_spin_moments_μB": {"Cu": 0.32}, "net_spin_moment_μB_per_formula_unit": 1.0}, "without_it_on_the_same_k_points": {"sizes_of_spin_moments_μB": {"Cu": 0.32}, "net_spin_moment_μB_per_formula_unit": 1.0}, "list_of_orders": [{"order": "parallel spins", "energy_meV_per_magnetic_atom": 0}, {"order": "spins opposed in none of the Cu1–Cu2 pairs at 4.72 Å, half at 4.77 Å and none at 4.83 Å", "energy_meV_per_magnetic_atom": 5.7}, {"order": "spins opposed in none of the Cu1–Cu2 pairs at 4.72 Å, none at 4.77 Å and all at 4.83 Å", "energy_meV_per_magnetic_atom": 6.9}, {"order": "spins opposed in none of the Cu1–Cu2 pairs at 4.72 Å, half at 4.77 Å and all at 4.83 Å", "energy_meV_per_magnetic_atom": 12.5}, {"order": "spins opposed in all of the Cu1–Cu2 pairs at 4.72 Å, all at 4.77 Å and all at 4.83 Å (0.2 μB on Cu)", "energy_meV_per_magnetic_atom": 68}]}, "structure": {"cell": {"a": 6.798, "b": 6.637, "c": 6.8, "alpha": 60.68, "beta": 62.94, "gamma": 60.62}, "sites": [["Na", "1a", 0, 0, 0], ["Pb", "1a", 0.4991, 0.5051, 0.4997], ["Cu", "1a", 0.1983, 0.2151, 0.3762], ["Cu", "1a", 0.713, 0.7199, 0.8672], ["Cl", "1a", 0.0585, 0.8885, 0.6138], ["Cl", "1a", 0.3299, 0.5448, 0.1576], ["Cl", "1a", 0.4487, 0.0375, 0.6369], ["Cl", "1a", 0.5704, 0.9436, 0.1128], ["Cl", "1a", 0.8515, 0.4666, 0.6576], ["Cl", "1a", 0.9372, 0.3666, 0.1404]], "relaxed_in": "r²SCAN+U+rVV10 (U = 3 eV on Cu)", "starting_structure": "a calculated one from the Alexandria database"}, "ground_state": {"method": "r²SCAN+U+rVV10", "program": "dft", "energy_above_hull_meV_per_atom": 41}, "notes_on_the_results": {"notes": ["By their coarse meshes of k-points, the list's energies can be several meV off.", "The polarisation is averaged over about 0.1 eV, and is negative since it favours the minority spin.", "The crystal's relaxation moved far from the starting structure.", "The magnetic order is undecided, since the lowest states are too close to rank with confidence. One of them has opposed spins and no net moment, and the values are for another. The pairs that Cl bridges at over 140° are Cu–Cl–Cu at 4.72 to 4.96 Å (148 to 156°).", "This is the lowest state found from 22 collinear starts. The list's distances and energies, per Cu, are from rougher runs with fewer k-points, on the structure relaxed from parallel spins. With the two compared states relaxed and with the full k-points, the best other state lies 3.1 meV per Cu higher. The list leaves out further states, from +15.8 up.", "The electrons with a U may settle in several states, and this is the lowest that a search found in this cell.", "It is a half-metal, with its gap in the majority spin.", "The crystal comes out as a metal with its U, which suits insulators: a U favours moments, and an order of charges or orbitals that would open a gap can be missed."]}}